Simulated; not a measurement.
{"material": "amorphous SiO₂/largely crystalline HfO₂ with an oxide layer of 50% Be and 50% In", "family": "dipole layers between amorphous silica and largely crystalline hafnia", "design": {"dopant": "Be", "codopant": "In", "share": 50}, "added_cations_1e14_per_cm2": {"Be": 3.63, "In": 3.63}, "method": "Learned potentials made this structure. NEP89 quenched the two films, and PET-MAD relaxed them, and then, with every mass set to 25 u, melted the middle of the stack at 5000 K, held it at 3200 K for 4.5 ps, cooled it to 1400 K in 9 ps and then to 100 K, and relaxed it. r²SCAN at 500 eV (PAW, Γ point, dipole correction) then relaxed it for up to 12 steps, towards 0.12 eV/Å. Atoms tagged 0 stayed where the potentials put them, and those tagged 2 moved as one body. The undoped stacks' and crystalline oxides' values were calculated beforehand in the DFT code, with the same PAW files. A threshold shift is the vacuum step of a blank, which is the same stack with a layer of HfO₂, less this stack's.", "check_against_measurements": "This method missed its check: for six elements, differences between mean shifts were 0.32 V off, where 0.25 was allowed and predicting no change gives 0.44. That supports a large change's direction, and not its size. The other quantities are unchecked. No measured shift was compared for Be. No measured shift was compared for In.", "limits": "There is no silicon channel, gate metal or fixed charge, and the layer was put at the interface by hand. The potentials have no explicit long-range electrostatics. PET-MAD's energies favour large dipoles more than r²SCAN's do, so it probably exaggerates differences between layers. The slab's free faces can set its gap. The melt's height is fixed by an assumed volume for each oxide, which the added thickness mostly repeats.", "note": "This is one small glass. Its step scatters from glass to glass by 0.6 to 1.2 V, depending on the layer, so only the mean of many is a prediction. A state's shares are as the DFT code divides it among the atoms, and another division would give other shares.", "zero_of_the_shifts": "The blank only adds HfO₂ to HfO₂, which should shift nothing, yet its vacuum step lies 0.26 ± 0.05 V from that of the stack with no layer, for an unknown cause. So the zero of these shifts is unsure by about that much, and those from the blank were mostly more negative than the measured ones. This layer's mean shift is negative from the blank and positive from the stack with no layer, so the calculation doesn't show which way it moves a threshold.", "threshold_shift_of_all_cells_V": {"mean": -0.078, "standard_error": 0.077, "cells": 125, "mean_from_the_stack_with_no_layer": 0.182}, "r2SCAN": {"vacuum_step_hafnia_less_silica_eV": -0.792, "slab_gap_eV": 2.981, "highest_filled_state_shares": {"O": 0.95, "Si": 0.0, "Hf": 0.05, "Be": 0.0, "In": 0.0}, "lowest_empty_state_shares": {"O": 0.53, "Si": 0.05, "Hf": 0.0, "Be": 0.0, "In": 0.41}, "threshold_shift_V": -0.573, "largest_force_left_eV_per_angstrom": 0.065, "dopants": {"Be": {"effective_coordination_number": 3.2, "oxygen_bond_angstrom": 1.589, "share_of_its_oxygens_on_Si": 0.42, "share_of_its_oxygens_on_Hf": 0.83}, "In": {"effective_coordination_number": 4.67, "oxygen_bond_angstrom": 2.138, "share_of_its_oxygens_on_Si": 0.74, "share_of_its_oxygens_on_Hf": 0.53}}, "Si_O_Si_bridges": 36, "oxygens_on_one_Si": 25, "O_O_bonds": 0}, "structure_from_the_learned_potentials": {"cell_angstrom": [10.5, 10.5, 28.0], "elements": "O O O O O Si Si O Si Si Si Si O O O O O O Si O O O Si O Si Si O Si Si O O O O O O Si O O O O Si O O O O Si Si Si O O O Si Si Si O O O O O O O Si O O O Si O O Si Si O O Hf O O O Hf Hf O O O O Hf O O Hf O O Hf O Hf O O O Hf O O O O O Hf Hf O O O O O O O Hf O O O O O O O Hf Hf Hf Hf O O O O O Hf O O Hf Hf O O Hf Hf O O Hf Hf O Hf Hf O O O Be O Be In O O Be O O Be In O In In O O O", "tags": "000111011101001011000011101100111010001100010100101011000010011110001111122112112121112111222211122221122222211211121122211122222212112112111221111111111111111111", "positions_angstrom": [[0.65, 7.372, 8.48], [7.923, 1.244, 8.709], [8.606, 9.774, 5.696], [4.276, 0.284, 14.97], [7.464, 9.251, 11.896], [6.483, 6.824, 9.739], [7.054, 9.508, 6.138], [5.584, 8.14, 9.863], [8.219, 2.804, 9.065], [9.904, 3.227, 13.713], [3.577, 5.791, 7.071], [1.22, 1.326, 15.531], [9.646, 9.429, 8.003], [1.666, 3.479, 5.144], [9.105, 8.118, 10.104], [0.365, 2.667, 7.242], [9.337, 7.626, 12.724], [5.532, 5.481, 9.76], [6.63, 6.561, 6.874], [2.725, 1.775, 6.765], [2.504, 6.864, 6.472], [7.392, 6.573, 8.318], [5.772, 0.262, 14.292], [9.562, 2.908, 9.948], [5.617, 4.03, 10.407], [6.426, 0.661, 8.446], [3.168, 0.027, 11.008], [8.326, 7.947, 11.517], [10.016, 9.482, 6.435], [9.395, 3.806, 5.371], [6.928, 3.234, 9.961], [7.386, 6.658, 11.098], [0.599, 1.298, 17.007], [0.58, 0.2, 6.252], [1.629, 3.434, 9.963], [1.262, 1.297, 7.255], [8.175, 3.65, 7.684], [7.003, 2.709, 5.445], [5.403, 0.608, 9.697], [4.158, 3.364, 9.77], [0.353, 3.848, 6.095], [1.536, 0.612, 8.684], [5.041, 6.431, 7.162], [0.86, 9.253, 10.241], [3.737, 4.37, 6.325], [6.2, 5.735, 15.789], [5.783, 1.675, 5.754], [3.136, 2.977, 5.76], [2.253, 5.21, 14.787], [4.432, 2.27, 5.027], [8.344, 2.991, 13.364], [7.929, 3.869, 6.098], [2.862, 4.538, 9.866], [0.397, 2.778, 10.867], [6.676, 9.743, 7.711], [6.801, 7.912, 5.969], [5.627, 1.62, 7.388], [6.175, 0.134, 5.312], [4.771, 5.48, 16.63], [0.434, 5.36, 6.712], [0.163, 8.031, 6.019], [10.329, 8.569, 9.211], [0.796, 1.241, 11.232], [5.529, 4.051, 12.014], [1.504, 9.596, 12.711], [0.928, 6.899, 6.925], [2.892, 5.455, 8.502], [7.207, 5.324, 5.987], [1.563, 10.282, 11.243], [9.967, 4.528, 16.437], [2.994, 5.318, 11.222], [8.826, 3.575, 17.072], [7.007, 2.578, 16.937], [1.432, 0.098, 20.96], [10.176, 8.203, 22.97], [6.534, 6.579, 19.372], [3.235, 8.399, 17.745], [3.179, 1.515, 21.444], [2.989, 7.226, 13.449], [6.287, 3.815, 18.365], [6.68, 0.145, 22.915], [7.975, 0.599, 16.982], [10.177, 6.763, 21.447], [6.786, 1.087, 19.248], [5.035, 9.139, 13.361], [8.313, 6.592, 18.488], [4.927, 7.878, 21.157], [1.006, 7.741, 14.997], [1.451, 0.563, 18.622], [3.124, 1.429, 19.406], [4.928, 9.351, 22.545], [8.439, 5.349, 20.961], [3.178, 0.146, 22.916], [8.425, 7.875, 21.159], [3.163, 4.126, 16.093], [1.582, 10.329, 15.076], [5.843, 1.088, 12.857], [6.674, 8.204, 22.973], [4.928, 2.629, 21.153], [6.68, 5.394, 22.916], [4.928, 4.101, 22.544], [5.036, 5.217, 18.778], [10.034, 4.419, 14.813], [10.181, 5.394, 22.92], [3.178, 5.396, 22.918], [3.179, 8.205, 22.971], [8.439, 0.098, 20.961], [1.43, 5.348, 20.961], [10.18, 0.143, 22.918], [0.094, 7.976, 16.825], [3.296, 6.713, 19.274], [8.429, 2.626, 21.158], [3.234, 4.297, 18.251], [2.649, 2.166, 15.772], [5.041, 1.726, 17.157], [1.428, 7.876, 21.16], [7.152, 6.414, 16.878], [3.088, 9.119, 14.274], [3.177, 6.766, 21.446], [6.676, 6.765, 21.447], [1.429, 9.351, 22.546], [3.714, 8.229, 15.896], [6.514, 1.608, 15.093], [4.455, 3.832, 14.394], [4.933, 0.102, 20.96], [10.18, 2.954, 22.968], [8.429, 9.35, 22.546], [6.677, 2.955, 22.969], [1.431, 2.626, 21.156], [1.431, 4.1, 22.545], [8.466, 10.488, 18.835], [3.181, 2.954, 22.97], [8.807, 8.532, 18.214], [1.602, 5.521, 18.736], [6.678, 1.516, 21.445], [10.063, 1.046, 19.315], [6.805, 9.565, 14.921], [8.432, 4.1, 22.545], [4.83, 0.496, 18.775], [10.256, 6.415, 19.279], [6.353, 3.033, 13.649], [10.18, 1.513, 21.444], [4.93, 5.351, 20.959], [1.197, 9.126, 18.165], [1.782, 6.861, 17.294], [3.848, 1.059, 16.287], [3.167, 0.017, 17.411], [8.046, 9.985, 15.845], [3.836, 5.342, 13.083], [6.754, 4.198, 15.439], [0.942, 4.285, 17.142], [6.062, 8.247, 14.265], [5.99, 6.712, 14.503], [4.955, 9.071, 18.514], [1.957, 6.657, 14.469], [10.325, 8.996, 13.79], [9.657, 6.141, 16.791], [5.536, 9.661, 11.304], [3.405, 1.309, 9.403], [0.193, 1.959, 14.424], [0.19, 3.53, 12.294], [9.393, 9.234, 15.633]]}, "structure_after_r2SCAN": {"cell_angstrom": [10.5, 10.5, 28.0], "elements": "O O O O O Si Si O Si Si Si Si O O O O O O Si O O O Si O Si Si O Si Si O O O O O O Si O O O O Si O O O O Si Si Si O O O Si Si Si O O O O O O O Si O O O Si O O Si Si O O Hf O O O Hf Hf O O O O Hf O O Hf O O Hf O Hf O O O Hf O O O O O Hf Hf O O O O O O O Hf O O O O O O O Hf Hf Hf Hf O O O O O Hf O O Hf Hf O O Hf Hf O O Hf Hf O Hf Hf O O O Be O Be In O O Be O O Be In O In In O O O", "tags": "000111011101001011000011101100111010001100010100101011000010011110001111122112112121112111222211122221122222211211121122211122222212112112111221111111111111111111", "positions_angstrom": [[0.65, 7.372, 8.48], [7.923, 1.244, 8.709], [8.606, 9.774, 5.696], [3.991, 0.086, 14.871], [7.381, 9.219, 11.858], [6.448, 6.792, 9.717], [7.054, 9.508, 6.138], [5.53, 8.097, 9.831], [8.195, 2.802, 9.057], [9.637, 3.038, 13.617], [3.577, 5.791, 7.071], [0.903, 1.136, 15.444], [9.646, 9.429, 8.003], [1.666, 3.479, 5.144], [9.048, 8.102, 10.073], [0.365, 2.667, 7.242], [9.279, 7.604, 12.677], [5.517, 5.441, 9.717], [6.63, 6.561, 6.874], [2.725, 1.775, 6.765], [2.504, 6.864, 6.472], [7.392, 6.573, 8.318], [5.5, 0.03, 14.226], [9.548, 2.906, 9.903], [5.574, 3.997, 10.375], [6.426, 0.661, 8.446], [3.129, -0.016, 10.969], [8.264, 7.925, 11.484], [10.016, 9.482, 6.435], [9.395, 3.806, 5.371], [6.893, 3.211, 9.936], [7.338, 6.626, 11.077], [0.276, 1.132, 16.916], [0.58, 0.2, 6.252], [1.583, 3.473, 10.003], [1.262, 1.297, 7.255], [8.175, 3.65, 7.684], [7.003, 2.709, 5.445], [5.391, 0.59, 9.683], [4.116, 3.339, 9.73], [0.353, 3.848, 6.095], [1.536, 0.612, 8.684], [5.041, 6.431, 7.162], [0.817, 9.249, 10.206], [3.737, 4.37, 6.325], [5.883, 5.488, 15.693], [5.783, 1.675, 5.754], [3.136, 2.977, 5.76], [1.998, 5.052, 14.687], [4.432, 2.27, 5.027], [8.092, 2.77, 13.237], [7.929, 3.869, 6.098], [2.84, 4.534, 9.864], [0.349, 2.765, 10.852], [6.676, 9.743, 7.711], [6.801, 7.912, 5.969], [5.627, 1.62, 7.388], [6.175, 0.134, 5.312], [4.471, 5.238, 16.54], [0.434, 5.36, 6.712], [0.163, 8.031, 6.019], [10.292, 8.547, 9.205], [0.783, 1.238, 11.195], [5.462, 3.963, 11.977], [1.397, 9.561, 12.647], [0.928, 6.899, 6.925], [2.892, 5.455, 8.502], [7.207, 5.324, 5.987], [1.521, 10.27, 11.203], [9.63, 4.287, 16.354], [3.049, 5.307, 11.208], [8.493, 3.34, 17.0], [6.694, 2.307, 16.878], [1.056, -0.201, 20.844], [9.801, 7.904, 22.854], [6.172, 6.298, 19.24], [2.891, 8.145, 17.621], [2.804, 1.215, 21.328], [2.698, 7.087, 13.356], [5.957, 3.571, 18.272], [6.305, -0.154, 22.799], [7.646, 0.35, 16.909], [9.802, 6.464, 21.331], [6.422, 0.821, 19.136], [4.792, 8.923, 13.283], [7.953, 6.324, 18.37], [4.552, 7.578, 21.041], [0.714, 7.564, 14.906], [1.091, 0.31, 18.504], [2.758, 1.16, 19.293], [4.553, 9.052, 22.429], [8.064, 5.05, 20.845], [2.803, -0.154, 22.801], [8.05, 7.576, 21.043], [2.864, 3.91, 15.956], [1.238, 10.118, 15.015], [5.601, 0.85, 12.781], [6.299, 7.904, 22.857], [4.552, 2.33, 21.037], [6.304, 5.095, 22.8], [4.553, 3.801, 22.428], [4.67, 4.932, 18.695], [9.72, 4.203, 14.737], [9.806, 5.095, 22.804], [2.803, 5.097, 22.802], [2.804, 7.906, 22.855], [8.064, -0.202, 20.845], [1.055, 5.049, 20.845], [9.805, -0.156, 22.802], [-0.25, 7.716, 16.707], [2.934, 6.44, 19.166], [8.053, 2.327, 21.042], [2.891, 4.042, 18.115], [2.339, 1.946, 15.64], [4.708, 1.497, 17.052], [1.052, 7.577, 21.044], [6.833, 6.256, 16.709], [2.823, 8.934, 14.187], [2.801, 6.466, 21.33], [6.3, 6.466, 21.331], [1.053, 9.051, 22.43], [3.457, 8.003, 15.801], [6.248, 1.371, 15.013], [4.188, 3.612, 14.286], [4.558, -0.197, 20.844], [9.805, 2.654, 22.852], [8.053, 9.05, 22.43], [6.301, 2.656, 22.854], [1.056, 2.327, 21.04], [1.055, 3.8, 22.429], [8.101, 10.196, 18.745], [2.805, 2.655, 22.854], [8.448, 8.264, 18.115], [1.249, 5.261, 18.619], [6.302, 1.217, 21.329], [9.698, 0.748, 19.197], [6.48, 9.308, 14.897], [8.056, 3.801, 22.429], [4.465, 0.237, 18.66], [9.89, 6.132, 19.161], [6.109, 2.823, 13.58], [9.804, 1.214, 21.328], [4.554, 5.051, 20.843], [0.853, 8.885, 18.024], [1.437, 6.608, 17.183], [3.525, 0.848, 16.183], [2.826, -0.224, 17.28], [7.735, 9.737, 15.786], [3.779, 5.32, 13.116], [6.476, 3.973, 15.346], [0.603, 4.044, 17.036], [5.721, 8.01, 14.228], [5.584, 6.432, 14.364], [4.586, 8.809, 18.43], [1.639, 6.482, 14.33], [10.163, 9.025, 13.766], [9.307, 5.892, 16.683], [5.429, 9.603, 11.281], [3.403, 1.285, 9.39], [-0.114, 1.734, 14.309], [0.005, 3.447, 12.284], [9.087, 9.037, 15.565]]}, "run_times": ["melt and quench of 2 cells with the learned potential PET-MAD, 64 runs (162 atoms): 2,107 to 5,176 s each on 4 vCPUs (AMD EPYC, Intel Xeon).", "r²SCAN relaxation, 128 runs (162 atoms): 114 to 849 s each on 16 vCPUs (AMD EPYC, Intel Xeon).", "HSE06 single point, 4 runs (162 atoms): 663 to 802 s each on 16 vCPUs (Intel Xeon)."]}